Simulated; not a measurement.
{"material": "amorphous La₂Sn₂O₇ on 4H-SiC", "family": "amorphous insulators on GaN and silicon carbide", "design": {"channel": "4H-SiC", "host": "La", "guest": "Sn", "share": 0.5, "nitrogen": 0}, "what": "one periodic stack of amorphous La₂Sn₂O₇ and 4H-SiC(0001), with two interfaces", "formula": "La16Sn16C120H24O68Si120", "method": "Quenched from the melt with the learned potential PET-MAD, and partly relaxed in r²SCAN with the channel's inner planes held. The barriers use this stack's line-up, HSE06 edges for the channel, and dielectric-dependent PBE0 edges for the vibrating glass. The channel is two mirrored halves, whose backs are capped with hydrogen and face each other across a gap.", "check_against_measurements": {"summary": "Barriers for holes were compared with 18 photoemission values from three groups, mostly of simple oxides on GaN. A change of insulator within one group's values was 0.63 eV off, against 1.03 eV for predicting no change, but among the metal oxides alone it was hardly better than predicting no change. Barriers for electrons failed the same check (1.6 eV off, no better than no change), and oxynitrides, the interface's own dipole and the other properties are unchecked.", "properties": {"barrier for holes": {"bar": "missed, with an error in a change of 0.63 eV, where 0.5 was allowed and predicting no change gives 1.03", "least_change_taken_as_resolved": "0.65 eV"}}, "failed": {"barrier for electrons": "an error in a change of 1.63 eV, against a bar of 0.50 and 1.60 for predicting no change"}}, "known_limit": "Against 12 measured cases on GaN and SiC, ten of this method's conduction edges were within about 0.8 eV, as often high as low. MgO's was about 3 eV too low, and that of an oxide of Al and Ti 1.5 eV too high. So a change in the barrier for electrons between insulators was no better than predicting none.", "caveats": ["By our own rule, a cell is partly crystallised if its cations' strongest Bragg peak is over half a perfect crystal's. Glassy ones have 0.15 to 0.4 of it, and some lie between.", "The hybrid's gaps of these glasses can miss those of real films by about 2 eV either way. Silica's is 9.9 eV against a measured 8.9 (Afanas'ev and Stesmans, 2000), and MgO's barriers on GaN are 2.3 eV for holes and 0.1 for electrons, against a measured 1.2 and 2.8 (Supardan and colleagues, 2019)."], "quench_ps": 13.8, "partly_crystallised": false, "strongest_bragg_peak_of_the_cations": 0.255, "barriers_ev": {"electrons": null, "holes": null}, "r2scan_gap_at_one_k_point_ev": 0.018, "largest_force_left_ev_angstrom": 0.432, "structure_from_learned_potential": {"lattice_angstrom": [[9.228, 5.328, 0.0], [-9.228, 5.328, 0.0], [0.0, 0.0, 44.39]], "sites_fractional": [["Si", 0.0006, 0.5039, 0.6198], ["Si", 0.1692, 0.8352, 0.6191], ["Si", 0.006, 0.0059, 0.6194], ["Si", 0.1688, 0.3391, 0.6173], ["Si", 0.3364, 0.6696, 0.618], ["Si", 0.3372, 0.1699, 0.6167], ["Si", 0.4999, 0.5012, 0.6167], ["Si", 0.67, 0.8334, 0.6179], ["Si", 0.5023, 0.0029, 0.6181], ["Si", 0.6711, 0.3398, 0.6172], ["Si", 0.8333, 0.6685, 0.6164], ["Si", 0.8355, 0.1708, 0.6193], ["C", 0.1692, 0.6692, 0.604], ["C", 0.3347, 0.0012, 0.6033], ["C", 0.1696, 0.1712, 0.6033], ["C", 0.3339, 0.5038, 0.6026], ["C", 0.503, 0.8359, 0.6035], ["C", 0.5018, 0.3358, 0.6024], ["C", 0.6663, 0.6676, 0.6021], ["C", 0.8369, 0.0025, 0.6044], ["C", 0.6683, 0.1688, 0.6035], ["C", 0.8375, 0.5038, 0.6025], ["C", 0.0044, 0.8384, 0.6039], ["C", 0.0012, 0.3372, 0.6038], ["Si", 0.1667, 0.6668, 0.5615], ["Si", 0.3333, 0.9998, 0.561], ["Si", 0.1667, 0.1672, 0.561], ["Si", 0.3331, 0.5008, 0.5607], ["Si", 0.5005, 0.8338, 0.5611], ["Si", 0.5004, 0.3338, 0.5606], ["Si", 0.6664, 0.6668, 0.5605], ["Si", 0.8341, 0.0004, 0.5616], ["Si", 0.667, 0.1668, 0.5613], ["Si", 0.8344, 0.5004, 0.5608], ["Si", 0.0012, 0.8347, 0.5614], ["Si", 0.9998, 0.3342, 0.5614], ["C", 0.1667, 0.5, 0.5466], ["C", 0.3333, 0.8333, 0.5466], ["C", 0.1667, 1.0, 0.5466], ["C", 0.3333, 0.3333, 0.5466], ["C", 0.5, 0.6667, 0.5466], ["C", 0.5, 0.1667, 0.5466], ["C", 0.6667, 0.5, 0.5466], ["C", 0.8333, 0.8333, 0.5466], ["C", 0.6667, 1.0, 0.5466], ["C", 0.8333, 0.3333, 0.5466], ["C", 0.0, 0.6667, 0.5466], ["C", 0.0, 0.1667, 0.5466], ["Si", 0.1667, 0.5, 0.5039], ["Si", 0.3333, 0.8333, 0.5039], ["Si", 0.1667, 1.0, 0.5039], ["Si", 0.3333, 0.3333, 0.5039], ["Si", 0.5, 0.6667, 0.5039], ["Si", 0.5, 0.1667, 0.5039], ["Si", 0.6667, 0.5, 0.5039], ["Si", 0.8333, 0.8333, 0.5039], ["Si", 0.6667, 1.0, 0.5039], ["Si", 0.8333, 0.3333, 0.5039], ["Si", 0.0, 0.6667, 0.5039], ["Si", 0.0, 0.1667, 0.5039], ["C", 0.1667, 0.6667, 0.4897], ["C", 0.3333, 0.0, 0.4897], ["C", 0.1667, 0.1667, 0.4897], ["C", 0.3333, 0.5, 0.4897], ["C", 0.5, 0.8333, 0.4897], ["C", 0.5, 0.3333, 0.4897], ["C", 0.6667, 0.6667, 0.4897], ["C", 0.8333, 0.0, 0.4897], ["C", 0.6667, 0.1667, 0.4897], ["C", 0.8333, 0.5, 0.4897], ["C", 0.0, 0.8333, 0.4897], ["C", 0.0, 0.3333, 0.4897], ["Si", 0.1667, 0.6667, 0.4472], ["Si", 0.3333, 0.0, 0.4472], ["Si", 0.1667, 0.1667, 0.4472], ["Si", 0.3333, 0.5, 0.4472], ["Si", 0.5, 0.8333, 0.4472], ["Si", 0.5, 0.3333, 0.4472], ["Si", 0.6667, 0.6667, 0.4472], ["Si", 0.8333, 0.0, 0.4472], ["Si", 0.6667, 0.1667, 0.4472], ["Si", 0.8333, 0.5, 0.4472], ["Si", 0.0, 0.8333, 0.4472], ["Si", 0.0, 0.3333, 0.4472], ["C", 1.0, 0.5, 0.4331], ["C", 0.1667, 0.8333, 0.4331], ["C", 0.0, 0.0, 0.4331], ["C", 0.1667, 0.3333, 0.4331], ["C", 0.3333, 0.6667, 0.4331], ["C", 0.3333, 0.1667, 0.4331], ["C", 0.5, 0.5, 0.4331], ["C", 0.6667, 0.8333, 0.4331], ["C", 0.5, 1.0, 0.4331], ["C", 0.6667, 0.3333, 0.4331], ["C", 0.8333, 0.6667, 0.4331], ["C", 0.8333, 0.1667, 0.4331], ["Si", 1.0, 0.5, 0.3905], ["Si", 0.1667, 0.8333, 0.3905], ["Si", 0.0, 0.0, 0.3905], ["Si", 0.1667, 0.3333, 0.3905], ["Si", 0.3333, 0.6667, 0.3905], ["Si", 0.3333, 0.1667, 0.3905], ["Si", 0.5, 0.5, 0.3905], ["Si", 0.6667, 0.8333, 0.3905], ["Si", 0.5, 1.0, 0.3905], ["Si", 0.6667, 0.3333, 0.3905], ["Si", 0.8333, 0.6667, 0.3905], ["Si", 0.8333, 0.1667, 0.3905], ["C", 0.1667, 0.6667, 0.3763], ["C", 0.3333, 0.0, 0.3763], ["C", 0.1667, 0.1667, 0.3763], ["C", 0.3333, 0.5, 0.3763], ["C", 0.5, 0.8333, 0.3763], ["C", 0.5, 0.3333, 0.3763], ["C", 0.6667, 0.6667, 0.3763], ["C", 0.8333, 0.0, 0.3763], ["C", 0.6667, 0.1667, 0.3763], ["C", 0.8333, 0.5, 0.3763], ["C", 0.0, 0.8333, 0.3763], ["C", 0.0, 0.3333, 0.3763], ["H", 0.1667, 0.6667, 0.3522], ["H", 0.3333, 0.0, 0.3522], ["H", 0.1667, 0.1667, 0.3522], ["H", 0.3333, 0.5, 0.3522], ["H", 0.5, 0.8333, 0.3522], ["H", 0.5, 0.3333, 0.3522], ["H", 0.6667, 0.6667, 0.3522], ["H", 0.8333, 0.0, 0.3522], ["H", 0.6667, 0.1667, 0.3522], ["H", 0.8333, 0.5, 0.3522], ["H", 0.0, 0.8333, 0.3522], ["H", 0.0, 0.3333, 0.3522], ["Si", 0.9931, 0.495, 0.0], ["Si", 0.1651, 0.8313, 0.0009], ["Si", 0.9982, 0.999, 0.9997], ["Si", 0.1668, 0.3344, 0.9971], ["Si", 0.3356, 0.6653, 0.9996], ["Si", 0.3325, 0.1633, 0.9991], ["Si", 0.4978, 0.4979, 0.9987], ["Si", 0.6687, 0.8329, 0.9999], ["Si", 0.4994, 0.9959, 0.9994], ["Si", 0.6629, 0.33, 0.0003], ["Si", 0.8308, 0.6632, 0.0008], ["Si", 0.8336, 0.1651, 0.9982], ["C", 0.1642, 0.6633, 0.0137], ["C", 0.3328, 0.9975, 0.0144], ["C", 0.1663, 0.1663, 0.0131], ["C", 0.332, 0.498, 0.0141], ["C", 0.5006, 0.832, 0.0147], ["C", 0.4969, 0.3304, 0.0143], ["C", 0.6653, 0.6641, 0.0144], ["C", 0.8343, 0.0002, 0.0146], ["C", 0.6655, 0.164, 0.0138], ["C", 0.8298, 0.497, 0.0151], ["C", 0.9983, 0.8319, 0.0145], ["C", 0.9997, 0.3325, 0.0137], ["Si", 0.1663, 0.6657, 0.0563], ["Si", 0.3336, 0.9999, 0.0565], ["Si", 0.1667, 0.1672, 0.0558], ["Si", 0.3329, 0.4993, 0.0561], ["Si", 0.5003, 0.8332, 0.0565], ["Si", 0.4991, 0.3328, 0.0563], ["Si", 0.666, 0.666, 0.0564], ["Si", 0.8337, 0.0004, 0.0564], ["Si", 0.6666, 0.1659, 0.0561], ["Si", 0.8326, 0.4993, 0.0569], ["Si", 0.9996, 0.8334, 0.0567], ["Si", 0.0003, 0.3331, 0.0559], ["C", 0.1667, 0.5, 0.0708], ["C", 0.3333, 0.8333, 0.0708], ["C", 0.1667, 1.0, 0.0708], ["C", 0.3333, 0.3333, 0.0708], ["C", 0.5, 0.6667, 0.0708], ["C", 0.5, 0.1667, 0.0708], ["C", 0.6667, 0.5, 0.0708], ["C", 0.8333, 0.8333, 0.0708], ["C", 0.6667, 1.0, 0.0708], ["C", 0.8333, 0.3333, 0.0708], ["C", 0.0, 0.6667, 0.0708], ["C", 0.0, 0.1667, 0.0708], ["Si", 0.1667, 0.5, 0.1134], ["Si", 0.3333, 0.8333, 0.1134], ["Si", 0.1667, 1.0, 0.1134], ["Si", 0.3333, 0.3333, 0.1134], ["Si", 0.5, 0.6667, 0.1134], ["Si", 0.5, 0.1667, 0.1134], ["Si", 0.6667, 0.5, 0.1134], ["Si", 0.8333, 0.8333, 0.1134], ["Si", 0.6667, 1.0, 0.1134], ["Si", 0.8333, 0.3333, 0.1134], ["Si", 0.0, 0.6667, 0.1134], ["Si", 0.0, 0.1667, 0.1134], ["C", 0.1667, 0.6667, 0.1276], ["C", 0.3333, 0.0, 0.1276], ["C", 0.1667, 0.1667, 0.1276], ["C", 0.3333, 0.5, 0.1276], ["C", 0.5, 0.8333, 0.1276], ["C", 0.5, 0.3333, 0.1276], ["C", 0.6667, 0.6667, 0.1276], ["C", 0.8333, 0.0, 0.1276], ["C", 0.6667, 0.1667, 0.1276], ["C", 0.8333, 0.5, 0.1276], ["C", 0.0, 0.8333, 0.1276], ["C", 0.0, 0.3333, 0.1276], ["Si", 0.1667, 0.6667, 0.1702], ["Si", 0.3333, 0.0, 0.1702], ["Si", 0.1667, 0.1667, 0.1702], ["Si", 0.3333, 0.5, 0.1702], ["Si", 0.5, 0.8333, 0.1702], ["Si", 0.5, 0.3333, 0.1702], ["Si", 0.6667, 0.6667, 0.1702], ["Si", 0.8333, 0.0, 0.1702], ["Si", 0.6667, 0.1667, 0.1702], ["Si", 0.8333, 0.5, 0.1702], ["Si", 0.0, 0.8333, 0.1702], ["Si", 0.0, 0.3333, 0.1702], ["C", 1.0, 0.5, 0.1842], ["C", 0.1667, 0.8333, 0.1842], ["C", 0.0, 0.0, 0.1842], ["C", 0.1667, 0.3333, 0.1842], ["C", 0.3333, 0.6667, 0.1842], ["C", 0.3333, 0.1667, 0.1842], ["C", 0.5, 0.5, 0.1842], ["C", 0.6667, 0.8333, 0.1842], ["C", 0.5, 1.0, 0.1842], ["C", 0.6667, 0.3333, 0.1842], ["C", 0.8333, 0.6667, 0.1842], ["C", 0.8333, 0.1667, 0.1842], ["Si", 1.0, 0.5, 0.2269], ["Si", 0.1667, 0.8333, 0.2269], ["Si", 0.0, 0.0, 0.2269], ["Si", 0.1667, 0.3333, 0.2269], ["Si", 0.3333, 0.6667, 0.2269], ["Si", 0.3333, 0.1667, 0.2269], ["Si", 0.5, 0.5, 0.2269], ["Si", 0.6667, 0.8333, 0.2269], ["Si", 0.5, 1.0, 0.2269], ["Si", 0.6667, 0.3333, 0.2269], ["Si", 0.8333, 0.6667, 0.2269], ["Si", 0.8333, 0.1667, 0.2269], ["C", 0.1667, 0.6667, 0.2411], ["C", 0.3333, 0.0, 0.2411], ["C", 0.1667, 0.1667, 0.2411], ["C", 0.3333, 0.5, 0.2411], ["C", 0.5, 0.8333, 0.2411], ["C", 0.5, 0.3333, 0.2411], ["C", 0.6667, 0.6667, 0.2411], ["C", 0.8333, 0.0, 0.2411], ["C", 0.6667, 0.1667, 0.2411], ["C", 0.8333, 0.5, 0.2411], ["C", 0.0, 0.8333, 0.2411], ["C", 0.0, 0.3333, 0.2411], ["H", 0.1667, 0.6667, 0.2652], ["H", 0.3333, 0.0, 0.2652], ["H", 0.1667, 0.1667, 0.2652], ["H", 0.3333, 0.5, 0.2652], ["H", 0.5, 0.8333, 0.2652], ["H", 0.5, 0.3333, 0.2652], ["H", 0.6667, 0.6667, 0.2652], ["H", 0.8333, 0.0, 0.2652], ["H", 0.6667, 0.1667, 0.2652], ["H", 0.8333, 0.5, 0.2652], ["H", 0.0, 0.8333, 0.2652], ["H", 0.0, 0.3333, 0.2652], ["O", 0.8228, 0.3317, 0.9029], ["O", 0.842, 0.6595, 0.9641], ["La", 0.7526, 0.9301, 0.8444], ["La", 0.1039, 0.6821, 0.7718], ["O", 0.3903, 0.5627, 0.9025], ["La", 0.6819, 0.554, 0.8144], ["O", 0.1675, 0.3386, 0.9609], ["O", 0.9904, 0.0494, 0.86], ["O", 0.8175, 0.8115, 0.8045], ["O", 0.3638, 0.9979, 0.7107], ["O", 0.0646, 0.2015, 0.7087], ["O", 0.4929, 0.9994, 0.6548], ["O", 0.3311, 0.3251, 0.8558], ["O", 0.1736, 0.3447, 0.6542], ["Sn", 0.3391, 0.8379, 0.6833], ["O", 0.8398, 0.1655, 0.9625], ["O", 0.6708, 0.8251, 0.6545], ["O", 0.7679, 0.1602, 0.8461], ["O", 0.3772, 0.368, 0.7717], ["O", 0.3583, 0.2605, 0.7108], ["Sn", 0.2569, 0.4617, 0.8659], ["La", 0.1628, 0.5423, 0.927], ["O", 0.6504, 0.6741, 0.8569], ["La", 0.9116, 0.4142, 0.8439], ["La", 0.3992, 0.35, 0.9222], ["O", 0.5288, 0.8402, 0.7014], ["O", 0.4653, 0.9724, 0.86], ["O", 0.2037, 0.693, 0.7139], ["La", 0.1968, 0.8293, 0.867], ["O", 0.9581, 0.6495, 0.9126], ["Sn", 0.9922, 0.8296, 0.9375], ["O", 0.3348, 0.1526, 0.9624], ["O", 0.4836, 0.4974, 0.6526], ["O", 0.4894, 0.984, 0.9629], ["O", 0.8293, 0.6728, 0.6518], ["Sn", 0.8336, 0.8215, 0.7595], ["Sn", 0.5038, 0.4655, 0.7348], ["O", 0.2582, 0.0299, 0.8321], ["O", 0.6766, 0.8363, 0.9643], ["O", 0.0238, 0.0242, 0.6564], ["Sn", 0.2014, 0.2016, 0.679], ["O", 0.8946, 0.6317, 0.8506], ["La", 0.536, 0.7989, 0.9246], ["La", 0.2604, 0.0745, 0.7524], ["O", 0.3027, 0.6009, 0.7797], ["O", 0.1364, 0.562, 0.8736], ["La", 0.5605, 0.2152, 0.6918], ["O", 0.1333, 0.1603, 0.7915], ["La", 0.9428, 0.7037, 0.6934], ["O", 0.3801, 0.5456, 0.7161], ["O", 0.7, 0.1808, 0.7786], ["O", 0.1319, 0.3229, 0.8993], ["Sn", 0.3434, 0.9935, 0.9351], ["Sn", 0.7872, 0.6552, 0.8844], ["La", 0.5019, 0.0876, 0.8157], ["O", 0.2064, 0.7288, 0.8207], ["Sn", 0.374, 0.693, 0.8232], ["O", 0.7898, 0.2431, 0.716], ["La", 0.0622, 0.4292, 0.6995], ["O", 0.4829, 0.1618, 0.9093], ["O", 0.1622, 0.8365, 0.9639], ["O", 0.6492, 0.5901, 0.7031], ["O", 0.9953, 0.9904, 0.9628], ["O", 0.3397, 0.6687, 0.9637], ["O", 0.6432, 0.6285, 0.7643], ["O", 0.3387, 0.1707, 0.6534], ["O", 0.8374, 0.1738, 0.6553], ["O", 0.3179, 0.8152, 0.9131], ["La", 0.936, 0.1244, 0.9204], ["O", 0.6583, 0.3324, 0.9641], ["O", 0.7533, 0.9611, 0.7521], ["O", 0.3498, 0.9376, 0.7718], ["O", 0.6968, 0.0158, 0.8992], ["O", 0.4942, 0.4935, 0.9629], ["O", 0.5449, 0.8721, 0.806], ["O", 0.3474, 0.6762, 0.6555], ["O", 0.5911, 0.3334, 0.7436], ["O", 0.9313, 0.5345, 0.7302], ["O", 0.1287, 0.3717, 0.8264], ["Sn", 0.5223, 0.6562, 0.6816], ["Sn", 0.1662, 0.1488, 0.8363], ["O", 0.1643, 0.9683, 0.912], ["O", 0.0398, 0.8506, 0.7608], ["O", 0.0143, 0.3376, 0.7635], ["Sn", 0.6343, 0.1586, 0.8814], ["La", 0.4786, 0.8294, 0.7529], ["La", 0.8137, 0.026, 0.6954], ["O", 0.8431, 0.8341, 0.9091], ["O", 0.6587, 0.4891, 0.9103], ["O", 0.8871, 0.8652, 0.7157], ["O", 0.6402, 0.3115, 0.8472], ["Sn", 0.8033, 0.4586, 0.9345], ["O", 0.6735, 0.349, 0.6527], ["O", 0.0054, 0.5118, 0.656], ["O", 0.9754, 0.4911, 0.9632], ["Sn", 0.2009, 0.3776, 0.7833], ["Sn", 0.8591, 0.1285, 0.7845], ["Sn", 0.7883, 0.3594, 0.753], ["O", 0.174, 0.8309, 0.6561], ["O", 0.8576, 0.4916, 0.7916]]}, "structure_after_r2scan": {"lattice_angstrom": [[9.228, 5.328, 0.0], [-9.228, 5.328, 0.0], [0.0, 0.0, 44.39]], "sites_fractional": [["Si", 0.0009, 0.5055, 0.6189], ["Si", 0.1698, 0.8357, 0.6189], ["Si", 0.0056, 0.0052, 0.6196], ["Si", 0.1688, 0.3396, 0.6174], ["Si", 0.3371, 0.6702, 0.6184], ["Si", 0.3363, 0.1705, 0.6171], ["Si", 0.4999, 0.5013, 0.6167], ["Si", 0.6697, 0.8334, 0.6181], ["Si", 0.5024, 0.0035, 0.6186], ["Si", 0.6715, 0.3394, 0.6169], ["Si", 0.8334, 0.6687, 0.6168], ["Si", 0.8373, 0.1726, 0.619], ["C", 0.1692, 0.6691, 0.6039], ["C", 0.3343, 0.0016, 0.6036], ["C", 0.1681, 0.1704, 0.6035], ["C", 0.3328, 0.5034, 0.6026], ["C", 0.5024, 0.8358, 0.6038], ["C", 0.5008, 0.3349, 0.6026], ["C", 0.6656, 0.667, 0.6023], ["C", 0.8358, 0.0015, 0.6046], ["C", 0.6678, 0.1675, 0.6035], ["C", 0.8359, 0.5031, 0.6022], ["C", 0.003, 0.837, 0.604], ["C", 0.001, 0.3373, 0.6035], ["Si", 0.1676, 0.6673, 0.5613], ["Si", 0.3338, 0.0004, 0.5612], ["Si", 0.167, 0.1675, 0.5611], ["Si", 0.3335, 0.5012, 0.5607], ["Si", 0.5008, 0.8341, 0.5612], ["Si", 0.5006, 0.334, 0.5606], ["Si", 0.6667, 0.667, 0.5606], ["Si", 0.8343, 0.0006, 0.5616], ["Si", 0.6672, 0.1669, 0.5612], ["Si", 0.8345, 0.5009, 0.5606], ["Si", 0.0014, 0.8349, 0.5614], ["Si", 0.0004, 0.3346, 0.5612], ["C", 0.1667, 0.5, 0.5466], ["C", 0.3333, 0.8333, 0.5466], ["C", 0.1667, 1.0, 0.5466], ["C", 0.3333, 0.3333, 0.5466], ["C", 0.5, 0.6667, 0.5466], ["C", 0.5, 0.1667, 0.5466], ["C", 0.6667, 0.5, 0.5466], ["C", 0.8333, 0.8333, 0.5466], ["C", 0.6667, 1.0, 0.5466], ["C", 0.8333, 0.3333, 0.5466], ["C", 0.0, 0.6667, 0.5466], ["C", 0.0, 0.1667, 0.5466], ["Si", 0.1667, 0.5, 0.5039], ["Si", 0.3333, 0.8333, 0.5039], ["Si", 0.1667, 1.0, 0.5039], ["Si", 0.3333, 0.3333, 0.5039], ["Si", 0.5, 0.6667, 0.5039], ["Si", 0.5, 0.1667, 0.5039], ["Si", 0.6667, 0.5, 0.5039], ["Si", 0.8333, 0.8333, 0.5039], ["Si", 0.6667, 1.0, 0.5039], ["Si", 0.8333, 0.3333, 0.5039], ["Si", 0.0, 0.6667, 0.5039], ["Si", 0.0, 0.1667, 0.5039], ["C", 0.1667, 0.6667, 0.4897], ["C", 0.3333, 0.0, 0.4897], ["C", 0.1667, 0.1667, 0.4897], ["C", 0.3333, 0.5, 0.4897], ["C", 0.5, 0.8333, 0.4897], ["C", 0.5, 0.3333, 0.4897], ["C", 0.6667, 0.6667, 0.4897], ["C", 0.8333, 0.0, 0.4897], ["C", 0.6667, 0.1667, 0.4897], ["C", 0.8333, 0.5, 0.4897], ["C", 0.0, 0.8333, 0.4897], ["C", 0.0, 0.3333, 0.4897], ["Si", 0.1667, 0.6667, 0.4472], ["Si", 0.3333, 0.0, 0.4472], ["Si", 0.1667, 0.1667, 0.4472], ["Si", 0.3333, 0.5, 0.4472], ["Si", 0.5, 0.8333, 0.4472], ["Si", 0.5, 0.3333, 0.4472], ["Si", 0.6667, 0.6667, 0.4472], ["Si", 0.8333, 0.0, 0.4472], ["Si", 0.6667, 0.1667, 0.4472], ["Si", 0.8333, 0.5, 0.4472], ["Si", 0.0, 0.8333, 0.4472], ["Si", 0.0, 0.3333, 0.4472], ["C", 1.0, 0.5, 0.4331], ["C", 0.1667, 0.8333, 0.4331], ["C", 0.0, 0.0, 0.4331], ["C", 0.1667, 0.3333, 0.4331], ["C", 0.3333, 0.6667, 0.4331], ["C", 0.3333, 0.1667, 0.4331], ["C", 0.5, 0.5, 0.4331], ["C", 0.6667, 0.8333, 0.4331], ["C", 0.5, 1.0, 0.4331], ["C", 0.6667, 0.3333, 0.4331], ["C", 0.8333, 0.6667, 0.4331], ["C", 0.8333, 0.1667, 0.4331], ["Si", 1.0, 0.5, 0.3905], ["Si", 0.1667, 0.8333, 0.3905], ["Si", 0.0, 0.0, 0.3905], ["Si", 0.1667, 0.3333, 0.3905], ["Si", 0.3333, 0.6667, 0.3905], ["Si", 0.3333, 0.1667, 0.3905], ["Si", 0.5, 0.5, 0.3905], ["Si", 0.6667, 0.8333, 0.3905], ["Si", 0.5, 1.0, 0.3905], ["Si", 0.6667, 0.3333, 0.3905], ["Si", 0.8333, 0.6667, 0.3905], ["Si", 0.8333, 0.1667, 0.3905], ["C", 0.1667, 0.6667, 0.3763], ["C", 0.3333, 0.0, 0.3763], ["C", 0.1667, 0.1667, 0.3763], ["C", 0.3333, 0.5, 0.3763], ["C", 0.5, 0.8333, 0.3763], ["C", 0.5, 0.3333, 0.3763], ["C", 0.6667, 0.6667, 0.3763], ["C", 0.8333, 0.0, 0.3763], ["C", 0.6667, 0.1667, 0.3763], ["C", 0.8333, 0.5, 0.3763], ["C", 0.0, 0.8333, 0.3763], ["C", 0.0, 0.3333, 0.3763], ["H", 0.1667, 0.6667, 0.3522], ["H", 0.3333, 0.0, 0.3522], ["H", 0.1667, 0.1667, 0.3522], ["H", 0.3333, 0.5, 0.3522], ["H", 0.5, 0.8333, 0.3522], ["H", 0.5, 0.3333, 0.3522], ["H", 0.6667, 0.6667, 0.3522], ["H", 0.8333, 0.0, 0.3522], ["H", 0.6667, 0.1667, 0.3522], ["H", 0.8333, 0.5, 0.3522], ["H", 0.0, 0.8333, 0.3522], ["H", 0.0, 0.3333, 0.3522], ["Si", 0.992, 0.4941, 0.0002], ["Si", 0.1624, 0.829, 0.0012], ["Si", 0.9964, 0.9972, 0.9998], ["Si", 0.1652, 0.3323, 0.9973], ["Si", 0.3344, 0.6641, 0.9996], ["Si", 0.3299, 0.1613, 0.9996], ["Si", 0.4973, 0.498, 0.999], ["Si", 0.6678, 0.8329, 0.9999], ["Si", 0.4977, 0.9947, 0.9994], ["Si", 0.6609, 0.3285, 0.0005], ["Si", 0.8287, 0.6615, 0.0008], ["Si", 0.8317, 0.1648, 0.9989], ["C", 0.1628, 0.6615, 0.0135], ["C", 0.3305, 0.9952, 0.0143], ["C", 0.1637, 0.1641, 0.0131], ["C", 0.3299, 0.4959, 0.014], ["C", 0.4989, 0.8304, 0.0144], ["C", 0.4946, 0.3288, 0.0142], ["C", 0.6638, 0.6633, 0.0142], ["C", 0.8324, 0.9989, 0.0145], ["C", 0.6629, 0.1621, 0.0138], ["C", 0.8278, 0.4951, 0.0149], ["C", 0.9958, 0.8297, 0.0144], ["C", 0.9981, 0.331, 0.0137], ["Si", 0.1664, 0.6657, 0.0563], ["Si", 0.3335, 0.9997, 0.0566], ["Si", 0.1665, 0.1671, 0.0559], ["Si", 0.3329, 0.4994, 0.0561], ["Si", 0.5004, 0.8332, 0.0564], ["Si", 0.4991, 0.333, 0.0564], ["Si", 0.6662, 0.6663, 0.0564], ["Si", 0.8337, 0.0005, 0.0565], ["Si", 0.6664, 0.1659, 0.0562], ["Si", 0.8326, 0.4993, 0.0569], ["Si", 0.9993, 0.8332, 0.0567], ["Si", 0.0005, 0.3332, 0.0561], ["C", 0.1667, 0.5, 0.0708], ["C", 0.3333, 0.8333, 0.0708], ["C", 0.1667, 1.0, 0.0708], ["C", 0.3333, 0.3333, 0.0708], ["C", 0.5, 0.6667, 0.0708], ["C", 0.5, 0.1667, 0.0708], ["C", 0.6667, 0.5, 0.0708], ["C", 0.8333, 0.8333, 0.0708], ["C", 0.6667, 1.0, 0.0708], ["C", 0.8333, 0.3333, 0.0708], ["C", 0.0, 0.6667, 0.0708], ["C", 0.0, 0.1667, 0.0708], ["Si", 0.1667, 0.5, 0.1134], ["Si", 0.3333, 0.8333, 0.1134], ["Si", 0.1667, 1.0, 0.1134], ["Si", 0.3333, 0.3333, 0.1134], ["Si", 0.5, 0.6667, 0.1134], ["Si", 0.5, 0.1667, 0.1134], ["Si", 0.6667, 0.5, 0.1134], ["Si", 0.8333, 0.8333, 0.1134], ["Si", 0.6667, 1.0, 0.1134], ["Si", 0.8333, 0.3333, 0.1134], ["Si", 0.0, 0.6667, 0.1134], ["Si", 0.0, 0.1667, 0.1134], ["C", 0.1667, 0.6667, 0.1276], ["C", 0.3333, 0.0, 0.1276], ["C", 0.1667, 0.1667, 0.1276], ["C", 0.3333, 0.5, 0.1276], ["C", 0.5, 0.8333, 0.1276], ["C", 0.5, 0.3333, 0.1276], ["C", 0.6667, 0.6667, 0.1276], ["C", 0.8333, 0.0, 0.1276], ["C", 0.6667, 0.1667, 0.1276], ["C", 0.8333, 0.5, 0.1276], ["C", 0.0, 0.8333, 0.1276], ["C", 0.0, 0.3333, 0.1276], ["Si", 0.1667, 0.6667, 0.1702], ["Si", 0.3333, 0.0, 0.1702], ["Si", 0.1667, 0.1667, 0.1702], ["Si", 0.3333, 0.5, 0.1702], ["Si", 0.5, 0.8333, 0.1702], ["Si", 0.5, 0.3333, 0.1702], ["Si", 0.6667, 0.6667, 0.1702], ["Si", 0.8333, 0.0, 0.1702], ["Si", 0.6667, 0.1667, 0.1702], ["Si", 0.8333, 0.5, 0.1702], ["Si", 0.0, 0.8333, 0.1702], ["Si", 0.0, 0.3333, 0.1702], ["C", 1.0, 0.5, 0.1842], ["C", 0.1667, 0.8333, 0.1842], ["C", 0.0, 0.0, 0.1842], ["C", 0.1667, 0.3333, 0.1842], ["C", 0.3333, 0.6667, 0.1842], ["C", 0.3333, 0.1667, 0.1842], ["C", 0.5, 0.5, 0.1842], ["C", 0.6667, 0.8333, 0.1842], ["C", 0.5, 1.0, 0.1842], ["C", 0.6667, 0.3333, 0.1842], ["C", 0.8333, 0.6667, 0.1842], ["C", 0.8333, 0.1667, 0.1842], ["Si", 1.0, 0.5, 0.2269], ["Si", 0.1667, 0.8333, 0.2269], ["Si", 0.0, 0.0, 0.2269], ["Si", 0.1667, 0.3333, 0.2269], ["Si", 0.3333, 0.6667, 0.2269], ["Si", 0.3333, 0.1667, 0.2269], ["Si", 0.5, 0.5, 0.2269], ["Si", 0.6667, 0.8333, 0.2269], ["Si", 0.5, 1.0, 0.2269], ["Si", 0.6667, 0.3333, 0.2269], ["Si", 0.8333, 0.6667, 0.2269], ["Si", 0.8333, 0.1667, 0.2269], ["C", 0.1667, 0.6667, 0.2411], ["C", 0.3333, 0.0, 0.2411], ["C", 0.1667, 0.1667, 0.2411], ["C", 0.3333, 0.5, 0.2411], ["C", 0.5, 0.8333, 0.2411], ["C", 0.5, 0.3333, 0.2411], ["C", 0.6667, 0.6667, 0.2411], ["C", 0.8333, 0.0, 0.2411], ["C", 0.6667, 0.1667, 0.2411], ["C", 0.8333, 0.5, 0.2411], ["C", 0.0, 0.8333, 0.2411], ["C", 0.0, 0.3333, 0.2411], ["H", 0.1667, 0.6667, 0.2652], ["H", 0.3333, 0.0, 0.2652], ["H", 0.1667, 0.1667, 0.2652], ["H", 0.3333, 0.5, 0.2652], ["H", 0.5, 0.8333, 0.2652], ["H", 0.5, 0.3333, 0.2652], ["H", 0.6667, 0.6667, 0.2652], ["H", 0.8333, 0.0, 0.2652], ["H", 0.6667, 0.1667, 0.2652], ["H", 0.8333, 0.5, 0.2652], ["H", 0.0, 0.8333, 0.2652], ["H", 0.0, 0.3333, 0.2652], ["O", 0.8132, 0.3163, 0.9037], ["O", 0.8357, 0.6544, 0.9637], ["La", 0.7658, 0.9154, 0.8461], ["La", 0.1077, 0.6787, 0.7692], ["O", 0.3867, 0.5541, 0.9025], ["La", 0.6865, 0.5548, 0.8116], ["O", 0.1643, 0.3332, 0.9606], ["O", 0.007, 0.0136, 0.8576], ["O", 0.831, 0.8047, 0.8035], ["O", 0.3459, 0.9997, 0.7085], ["O", 0.0511, 0.1977, 0.7084], ["O", 0.4942, 0.0012, 0.6555], ["O", 0.3251, 0.3145, 0.8532], ["O", 0.1709, 0.344, 0.6545], ["Sn", 0.3372, 0.8369, 0.6838], ["O", 0.835, 0.1662, 0.9628], ["O", 0.669, 0.8234, 0.6549], ["O", 0.8324, 0.1438, 0.8265], ["O", 0.3641, 0.359, 0.7736], ["O", 0.3459, 0.2608, 0.7122], ["Sn", 0.2558, 0.4528, 0.8662], ["La", 0.1586, 0.535, 0.9276], ["O", 0.6484, 0.6582, 0.8552], ["La", 0.9127, 0.4022, 0.8447], ["La", 0.3937, 0.3419, 0.9248], ["O", 0.5274, 0.8404, 0.7021], ["O", 0.4492, 0.9672, 0.8608], ["O", 0.1911, 0.6872, 0.7123], ["La", 0.1815, 0.8114, 0.8687], ["O", 0.9523, 0.6422, 0.9123], ["Sn", 0.982, 0.8226, 0.9376], ["O", 0.3272, 0.1474, 0.9628], ["O", 0.4795, 0.495, 0.6526], ["O", 0.486, 0.981, 0.9626], ["O", 0.826, 0.6696, 0.6523], ["Sn", 0.8386, 0.8194, 0.7586], ["Sn", 0.4925, 0.4583, 0.7361], ["O", 0.2699, 0.0534, 0.8152], ["O", 0.6764, 0.8388, 0.9639], ["O", 0.0206, 0.0189, 0.6568], ["Sn", 0.1916, 0.1973, 0.6794], ["O", 0.8869, 0.6124, 0.8507], ["La", 0.5317, 0.7907, 0.9253], ["La", 0.271, 0.0677, 0.7534], ["O", 0.2981, 0.5987, 0.7808], ["O", 0.1346, 0.5573, 0.8738], ["La", 0.5482, 0.2212, 0.6911], ["O", 0.0761, 0.1524, 0.7895], ["La", 0.9518, 0.7134, 0.6928], ["O", 0.3848, 0.5568, 0.7188], ["O", 0.6998, 0.176, 0.777], ["O", 0.121, 0.3116, 0.898], ["Sn", 0.33, 0.9821, 0.9367], ["Sn", 0.7801, 0.6399, 0.8843], ["La", 0.4955, 0.0586, 0.8132], ["O", 0.211, 0.7383, 0.821], ["Sn", 0.3667, 0.6862, 0.825], ["O", 0.7782, 0.2429, 0.715], ["La", 0.0413, 0.4193, 0.697], ["O", 0.4675, 0.1528, 0.9109], ["O", 0.1546, 0.8307, 0.9639], ["O", 0.6333, 0.5627, 0.7029], ["O", 0.991, 0.987, 0.9626], ["O", 0.3388, 0.6651, 0.9633], ["O", 0.6311, 0.637, 0.764], ["O", 0.3351, 0.1734, 0.654], ["O", 0.8445, 0.1784, 0.655], ["O", 0.3121, 0.8083, 0.9132], ["La", 0.9325, 0.1225, 0.923], ["O", 0.6526, 0.3273, 0.964], ["O", 0.7763, 0.9728, 0.7568], ["O", 0.3539, 0.9106, 0.7682], ["O", 0.6995, 0.0136, 0.8937], ["O", 0.4945, 0.4956, 0.9629], ["O", 0.5472, 0.8558, 0.8084], ["O", 0.3485, 0.6761, 0.656], ["O", 0.5756, 0.325, 0.7471], ["O", 0.9195, 0.534, 0.7298], ["O", 0.1329, 0.38, 0.8258], ["Sn", 0.5231, 0.6519, 0.682], ["Sn", 0.1647, 0.1434, 0.8319], ["O", 0.1546, 0.9579, 0.9122], ["O", 0.0429, 0.8493, 0.7548], ["O", 0.0081, 0.3464, 0.7641], ["Sn", 0.6126, 0.1423, 0.885], ["La", 0.4905, 0.8004, 0.7536], ["La", 0.8023, 0.0244, 0.6946], ["O", 0.8303, 0.8212, 0.908], ["O", 0.652, 0.4715, 0.9094], ["O", 0.8495, 0.8438, 0.7143], ["O", 0.6558, 0.2652, 0.8479], ["Sn", 0.7997, 0.4502, 0.935], ["O", 0.6745, 0.3442, 0.6525], ["O", 0.0011, 0.5142, 0.6551], ["O", 0.9732, 0.4878, 0.9631], ["Sn", 0.1958, 0.3809, 0.7826], ["Sn", 0.8704, 0.1462, 0.783], ["Sn", 0.7781, 0.3579, 0.7523], ["O", 0.174, 0.8306, 0.6559], ["O", 0.8516, 0.4865, 0.7915]]}, "definitions": "The barrier for holes is the channel's valence edge less the insulator's, and that for electrons is the insulator's conduction edge less the channel's. By our own rule, the glass's valence edge passes over one filled level for every 20 anions, which in oxides usually puts it 0.2 to 0.7 eV under the highest, and with nitrogen can put it further. Its conduction edge passes over up to as many empty levels that are spread over fewer than ten atoms.", "notes_on_the_results": {"why_null": "Most of this design's stacks have no gap, so charge can cross their interfaces and pin the line-up. The mean barriers are left null, as are those of each stack with no gap."}, "run_times": ["r²SCAN and HSE06 on the channel's crystal (8 atoms): 8 s on 16 vCPUs (Intel Xeon).", "melt, quench and vibrations of the glass with PET-MAD, 6 runs (99 atoms): 1,789 to 1,853 s each on 4 vCPUs (AMD EPYC).", "r²SCAN relaxation of the glass in the DFT code, 6 runs (99 atoms): 141 to 544 s each on 16 vCPUs (AMD EPYC).", "levels of the glass in the DFT code, once with HSE06 and twice with dielectric-dependent PBE0, 6 runs (99 atoms): 330 to 465 s each on 16 vCPUs (AMD EPYC).", "melt and quench of the insulator on the channel with PET-MAD, 10 runs (268 atoms): 688 to 6,165 s each on 16 vCPUs (AMD EPYC, Intel Xeon).", "r²SCAN relaxation of the stack in the DFT code, 10 runs (364 atoms): 269 to 639 s each on 16 vCPUs (AMD EPYC, Intel Xeon)."]}